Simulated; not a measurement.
{"formula": "MgZnSnF6", "space_group": "P312", "property": "Seebeck coefficient against doping and temperature", "of": {"carriers": "holes"}, "method": {"name": "Boltzmann equation at a constant relaxation time, on HSE06's bands with spin–orbit coupling, as our own script fitted them to its levels and r²SCAN's", "program": "The DFT code and BoltzTraP2 26.3.1", "known_error": "In our only tests with gaps over 1 eV in r²SCAN, on three oxides and TiCoSb, whose gaps reach 2.2 eV, it fell short of all 14 measured coefficients, typically by a third."}, "notes": ["BoltzTraP2 interpolated the bands from 93 k-points that symmetry leaves distinct, and misses further points near the edges by about 1 meV.", "Each mass is that of one parabolic band with as many holes and the same conductivity or Seebeck coefficient.", "The values without an axis are for grains of all orientations side by side.", "While one sign of carrier conducts, the coefficient depends on how the relaxation time changes with energy, and not on its length. The second set of values has scattering in proportion to the density of states, which in doped crystals missed measurements by more, nearly always falling short, and sometimes had the wrong sign.", "Doping only moves the Fermi level in the static crystal's bands, which is crude at 10²¹ per cm³. Phonon drag and polarons are left out, and whether the crystal can be so doped or so heated isn't calculated.", "The remaining notes are on the crystal's structure and ground state.", "The gap of a halide in r²SCAN is typically 25 to 35% too narrow, by our tests."], "caution": "Some of these results are doubtful; see the notes after them.", "values": {"net_doping_per_cm3": [1e+18, 1e+19, 1e+20, 1e+21], "seebeck_coefficient_microvolt_per_K": {"300 K": [575, 378, 191, 63], "600 K": [675, 477, 284, 123], "900 K": [737, 539, 343, 165]}, "seebeck_coefficient_with_scattering_by_density_of_states_microvolt_per_K": {"300 K": [518, 322, 141, 19], "600 K": [608, 410, 216, 52], "900 K": [664, 466, 270, 94]}, "seebeck_coefficient_by_axis_microvolt_per_K": {"a": {"300 K": [576, 378, 191, 63], "600 K": [675, 477, 284, 121], "900 K": [736, 538, 342, 162]}, "c": {"300 K": [574, 377, 190, 61], "600 K": [675, 477, 283, 126], "900 K": [740, 542, 346, 169]}}, "conductivity_over_relaxation_time_1e18_per_ohm_m_s": {"300 K": [0.023, 0.23, 2.2, 18], "600 K": [0.02, 0.2, 1.9, 16], "900 K": [0.016, 0.16, 1.6, 14]}, "conductivity_over_relaxation_time_by_axis_1e18_per_ohm_m_s": {"a": {"300 K": [0.021, 0.21, 2.0, 17], "600 K": [0.018, 0.18, 1.8, 15], "900 K": [0.015, 0.15, 1.5, 13]}, "c": {"300 K": [0.026, 0.26, 2.5, 20], "600 K": [0.023, 0.23, 2.2, 19], "900 K": [0.019, 0.19, 1.9, 16]}}, "fermi_level_below_the_valence_band_top_eV": {"300 K": [-0.11, -0.05, 0.02, 0.17], "600 K": [-0.28, -0.16, -0.03, 0.14], "900 K": [-0.47, -0.3, -0.11, 0.1]}, "conductivity_mass_in_electron_masses": {"300 K": [1.2, 1.3, 1.3, 1.6], "600 K": [1.4, 1.4, 1.5, 1.7], "900 K": [1.7, 1.7, 1.7, 2.0]}, "seebeck_mass_in_electron_masses": {"300 K": [1.9, 1.9, 1.9, 2.1], "600 K": [2.0, 2.0, 2.1, 2.3], "900 K": [2.2, 2.2, 2.2, 2.3]}, "highest_power_factor_over_relaxation_time_1e10_W_per_m_K2_s": {"300 K": 8.6, "600 K": 24, "900 K": 38}, "doping_at_that_power_factor_per_cm3": {"300 K": 2e+20, "600 K": 9e+20, "900 K": 1e+21}, "seebeck_coefficient_at_that_power_factor_microvolt_per_K": {"300 K": 137, "600 K": 127, "900 K": 165}, "gap_of_these_bands_eV": 4.93}, "structure": {"cell": {"a": 5.294, "c": 5.104}, "sites": [["Mg", "1a", 0, 0, 0], ["Zn", "1c", "1/3", "2/3", 0], ["Sn", "1f", "2/3", "1/3", 0.5], ["F", "6l", 0.0284, 0.3273, 0.2137]], "relaxed_in": "r²SCAN", "starting_structure": "a calculated one from the Alexandria database"}, "ground_state": {"method": "r²SCAN", "program": "dft", "energy_above_hull_meV_per_atom": 58, "magnetic_order": "none"}, "notes_on_the_results": {"notes": ["The bands are r²SCAN's, corrected by a fit to HSE06's own levels at 43 k-points. Near the edges the fit misses a point that is left out of it by about 1 meV, on average.", "The bands have a gap of 4.93 eV, against a gap of 4.03 eV in r²SCAN with spin–orbit coupling.", "Within 0.3 eV of their top, the valence bands have maxima at a point near k = (0.67, −0.33, 0.19) (2 valleys). Here k is in the reciprocal axes of the conventional cell. Valleys with a barrier of under 15 meV between them count as one.", "The highest power factor is sought among the dopings of 10¹⁷ to 10²¹ per cm³ that give the coefficient the carriers' own sign, and leave the Fermi level within 0.5 eV of the gap. At 900 K it is still rising at one of those limits."]}, "run_times": {"this_property": ["r²SCAN+SOC single point with band energies, 2 runs (9 atoms, 81 k-points): 11 s (bands at 52 k-points) and 16 s (bands at 81 k-points) on 16 vCPUs (AMD EPYC).", "r²SCAN+SOC single point with band energies (9 atoms, 81 k-points, bands at 13 k-points): 13 s on 4 vCPUs (AMD EPYC).", "Gaussian-process model of a hybrid's correction to the bands, 3 runs: 1 s each on 4 vCPUs (AMD EPYC), summing to 3 s.", "HSE06+SOC single point with band energies, 2 runs (9 atoms, 4×4×4 k-mesh, light settings): 97 s (bands at 12 k-points) and 1.9 min (bands at 18 k-points) on 16 vCPUs (AMD EPYC).", "BoltzTraP2, band interpolation and Boltzmann transport (9 atoms, 6 bands, 93 irreducible k-points): 5 s on 4 vCPUs (AMD EPYC).", "BoltzTraP2, band interpolation and search for valleys (9 atoms, 6 bands, 93 irreducible k-points): 3 s on 4 vCPUs (AMD EPYC).", "Together these used 65 vCPU-minutes."]}}